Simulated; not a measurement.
{"formula": "BaAg2GeSeS3", "space_group": "P1", "property": "infrared spectrum", "method": {"name": "r²SCAN+rVV10, from the harmonic vibrations at Γ and the Born charges, with the response to a field in r²SCAN", "program": "dft", "known_error": "In our tests of r²SCAN on 200 measured infrared and Raman lines of 41 crystals, half of the frequencies were within 1.6% and nine in ten within 7%, soft ones worst, but no intensity was compared with a measurement."}, "notes": ["By symmetry, the optical modes are 21A, seen in both Raman and infrared spectra.", "Only a few kinds of bond are examined in naming a mode's motion, so it may also stretch others.", "The lines are at their harmonic, transverse frequencies. Stability away from Γ wasn't calculated. Intensities are areas, averaged over directions and for a mole of the formula as it's written. A relative one has the largest as 100. Only the main shares of the kinetic energy are given.", "The remaining notes are on the crystal's structure and ground state.", "r²SCAN+rVV10 puts Cu's and Ag's filled d levels too high, so such a compound's gap is typically 0.6 to 1.1 eV too narrow, and can close."], "caution": "Some of these results are doubtful; see the notes after them.", "values": {"infrared_active_lines": 21, "strongest_line_cm-1": 387, "its_intensity_km_per_mol": 343, "total_intensity_km_per_mol": 1825, "highest_polar_longitudinal_frequency_cm-1": 407, "lines": [{"frequency_cm-1": 43, "symmetry": "A", "relative_intensity": 1, "raman_active": true, "kinetic_energy": "Ag 48%, Ba 34%"}, {"frequency_cm-1": 46, "symmetry": "A", "relative_intensity": 0, "raman_active": true, "kinetic_energy": "Ag 95%"}, {"frequency_cm-1": 51, "symmetry": "A", "relative_intensity": 2, "raman_active": true, "kinetic_energy": "Ag 45%, Ba 36%"}, {"frequency_cm-1": 53, "symmetry": "A", "relative_intensity": 2, "raman_active": true, "kinetic_energy": "Ag 66%, Ba 17%"}, {"frequency_cm-1": 60, "symmetry": "A", "relative_intensity": 3, "raman_active": true, "kinetic_energy": "Ag 62%, Ba 18%"}, {"frequency_cm-1": 78, "symmetry": "A", "relative_intensity": 26, "raman_active": true, "kinetic_energy": "Ag 57%"}, {"frequency_cm-1": 97, "symmetry": "A", "relative_intensity": 7, "raman_active": true, "kinetic_energy": "Ag 33%, Ge 23%, Ba 21%"}, {"frequency_cm-1": 111, "symmetry": "A", "relative_intensity": 24, "raman_active": true, "kinetic_energy": "Ba 40%, Ge 30%, S 22%"}, {"frequency_cm-1": 128, "symmetry": "A", "relative_intensity": 19, "raman_active": true, "kinetic_energy": "Se 45%, Ba 31%"}, {"frequency_cm-1": 143, "symmetry": "A", "relative_intensity": 7, "raman_active": true, "kinetic_energy": "S 28%, Ge 27%, Se 22%"}, {"frequency_cm-1": 163, "symmetry": "A", "relative_intensity": 8, "raman_active": true, "kinetic_energy": "S 51%, Se 37%"}, {"frequency_cm-1": 165, "symmetry": "A", "relative_intensity": 15, "raman_active": true, "kinetic_energy": "S 72%"}, {"frequency_cm-1": 176, "symmetry": "A", "relative_intensity": 6, "raman_active": true, "kinetic_energy": "S 48%, Se 36%"}, {"frequency_cm-1": 202, "symmetry": "A", "relative_intensity": 42, "raman_active": true, "kinetic_energy": "S 77%"}, {"frequency_cm-1": 220, "symmetry": "A", "relative_intensity": 15, "raman_active": true, "kinetic_energy": "S 95%"}, {"frequency_cm-1": 248, "symmetry": "A", "relative_intensity": 69, "raman_active": true, "kinetic_energy": "S 75%, Ag 17%"}, {"frequency_cm-1": 262, "symmetry": "A", "relative_intensity": 38, "raman_active": true, "kinetic_energy": "S 76%"}, {"frequency_cm-1": 264, "symmetry": "A", "relative_intensity": 23, "raman_active": true, "kinetic_energy": "Se 46%, Ge 39%", "motion": "stretches Ge–Se"}, {"frequency_cm-1": 364, "symmetry": "A", "relative_intensity": 33, "raman_active": true, "kinetic_energy": "S 88%", "motion": "stretches Ge–S"}, {"frequency_cm-1": 380, "symmetry": "A", "relative_intensity": 89, "raman_active": true, "kinetic_energy": "S 70%, Ge 29%", "motion": "stretches Ge–S"}, {"frequency_cm-1": 387, "symmetry": "A", "relative_intensity": 100, "raman_active": true, "kinetic_energy": "S 70%, Ge 30%", "motion": "stretches Ge–S"}]}, "structure": {"cell": {"a": 6.277, "b": 6.322, "c": 6.339, "alpha": 112.53, "beta": 114.52, "gamma": 100.87}, "sites": [["Ag", "1a", 0, 0, 0], ["Ag", "1a", 0.4023, 0.3737, 0.0019], ["Ba", "1a", 0.2057, 0.6828, 0.5144], ["Ge", "1a", 0.6871, 0.1674, 0.4903], ["Se", "1a", 0.0421, 0.5291, 0.8887], ["S", "1a", 0.3405, 0.1977, 0.4896], ["S", "1a", 0.669, 0.1493, 0.1257], ["S", "1a", 0.7282, 0.8301, 0.5014]], "relaxed_in": "r²SCAN+rVV10", "starting_structure": "a calculated one from the Open Quantum Materials Database"}, "ground_state": {"method": "r²SCAN+rVV10", "program": "dft", "energy_above_hull_meV_per_atom": 2, "magnetic_order": "none"}, "notes_on_the_results": {"notes": ["The second strongest line, at 380 cm⁻¹, is 89% as strong as the strongest, so a small error could make them change places.", "The Born charges, as means over directions and each element's atoms, are 1.05 for Ag, 2.80 for Ba, 2.83 for Ge, −1.78 for Se and −1.98 for S. A line's dipole needn't follow from the mean Born charges, since their principal values run from 0.55 to 1.42 for Ag, from −2.29 to −1.34 for Se and from −2.66 to −1.41 for S."]}, "run_times": {"this_property": ["r²SCAN+rVV10 finite-difference Γ-point phonons with their ground state (8 atoms, 5×5×5 k-mesh): 2.4 min on 16 vCPUs (AMD EPYC).", "r²SCAN DFPT permittivity and Born charges with their ground state (8 atoms, 5×5×5 k-mesh, further k-points of its own for the field's response): 56 s on 16 vCPUs (AMD EPYC).", "Together these used 53 vCPU-minutes."]}}